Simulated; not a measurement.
{"formula": "K2ThSeS2", "space_group": "C2/m", "property": "point defect", "of": {"defect": "N on S's site"}, "method": {"name": "DD-RSH-CAM supercell at one k-point, with the atoms held where r²SCAN+rVV10 left them after a search in PBEsol, and corrected for its size", "program": "VASP 6.6.1, with our DFT code for the band gap and the permittivities, and pydefect 0.10.1 for the correction", "known_error": "Four deep acceptors' levels were 0.4 to 1.2 eV deeper than measured."}, "notes": ["Charges from +3 to −1 were calculated, in a supercell of 48 atoms whose images lie 11.7 Å apart. There, at one mean-value k-point, away from Γ, VASP relaxed 18 defect structures with PBEsol, and then, with r²SCAN+rVV10, the best at each charge that the defect held. A relaxation stops, often at its first step in the second functional, once it is predicted to gain under 4 meV more in the first or 8 meV in the second, and that gain is counted. One that runs out of steps may have up to 50 meV left. The size correction (after Kumagai and Oba) uses a static permittivity of 7.9 to 12.6 by axis.", "Only the nearest neighbours are listed, so longer bonds may be left out.", "The remaining notes are on the crystal's structure and ground state.", "The gap in r²SCAN+rVV10 is typically 20 to 30% too narrow, by our tests."], "caution": "Some of these results are doubtful; see the notes after them.", "values": {"host_band_gap_eV": 4.47, "stable_charges": [2, 1, -1], "transition_levels": [{"charges": "+2/+1", "above_valence_band_eV": 1.33, "below_conduction_band_eV": 3.14}, {"charges": "+1/-1", "above_valence_band_eV": 1.97, "below_conduction_band_eV": 2.5}]}, "structure": {"cell": {"a": 7.461, "b": 12.997, "c": 7.827, "beta": 109.2}, "sites": [["K", "2a", 0, 0, 0], ["K", "2d", 0, 0.5, 0.5], ["K", "4g", 0, 0.3378, 0], ["Th", "4h", 0, 0.1721, 0.5], ["Se", "4i", 0.2124, 0, 0.7196], ["S", "8j", 0.2424, 0.1845, 0.291]], "relaxed_in": "r²SCAN+rVV10", "starting_structure": "a calculated one, made by putting other elements into a structure from the Materials Project or the Crystallography Open Database and relaxing it with the learned potential PET-OMat"}, "ground_state": {"method": "r²SCAN+rVV10", "program": "our DFT code", "energy_above_hull_meV_per_atom": 6, "magnetic_order": "none"}, "notes_on_the_results": {"notes": ["VASP then ran DD-RSH-CAM on five of the defect's structures and on the perfect cell, with the atoms held. Those are the states that were stable in r²SCAN or might become so, and the hybrid hasn't tested any other charge. The valence-band top is the perfect cell's highest level, moved by r²SCAN's step from its k-point to the true top, and the gap of 4.5 eV is DD-RSH-CAM's by our DFT code. These values leave out spin–orbit coupling, which narrows the ground state's gap by 0.06 eV. DD-RSH-CAM's share of exact exchange falls from 100% at short range to 24% at long range, which is the inverse of the crystal's electronic permittivity, and is half way between at 0.4 Å. Where a band edge is made of f levels, DD-RSH-CAM's gap can be far too wide. In our tests of CeO₂ and ThO₂, whose f shells are empty, it is 5.0 and 7.3 eV, where HSE06 gives 3.6 and 6.1.", "As the Fermi level rises through the gap, the defect's charge goes from +2 to +1, then −1. (+2/+1) lies 1.33 eV above the valence-band top and 3.14 eV below the conduction-band bottom. (+1/−1) lies 1.97 eV above the valence-band top and 2.50 eV below the conduction-band bottom. It takes more than one electron at once (negative U), and there the charge 0 lies 0.62 eV higher.", "Counting from the valence-band top, the study from r²SCAN+rVV10's energies, in HSE06's gap of 3.7 eV, has (+2/+1) at 0.62 eV; (+1/−1) at 1.20 eV. That puts (+2/+1) 3.04 eV and (+1/−1) 2.47 eV below HSE06's conduction-band bottom.", "At a charge of −1, it has 2 Th at 2.18 Å and 2 K at 3.03 to 3.14 Å, where S had 2 Th at 2.79 to 2.81 Å and 3 K at 3.12 to 3.39 Å (of which 1 K is now 4.17 Å away), and lies 0.7 Å off the site. At a charge of +1, it has 1 S at 1.82 Å and 2 Th at 2.29 Å, where S had 2 Th at 2.79 to 2.81 Å and 3 K at 3.12 to 3.39 Å (of which 3 K are now 3.65 to 5.27 Å away), and lies 1.8 Å off the site. At a charge of +2, with one unpaired electron and 90% of the atoms' spin on one N and one S, it has 1 S at 1.68 Å and 2 Th at 2.44 Å, where S had 2 Th at 2.79 to 2.81 Å and 3 K at 3.12 to 3.39 Å (of which 3 K are now 3.73 to 5.30 Å away), and lies 1.9 Å off the site.", "At a charge of +2, DD-RSH-CAM leaves a force of 1.0 eV/Å, net of any in the perfect cell, on an atom, so that state might gain up to some tenths of an eV by relaxing.", "Much of the conduction-band bottom lies on Th, whose 5f levels r²SCAN+rVV10 misplaces, so the defect's levels are less sure than usual."]}, "run_times": {"this_property": ["Our DFT code, r²SCAN DFPT permittivity and Born charges with their ground state (12 atoms, 3×3×3 k-mesh, further k-points of its own for the field's response): 17 s on 16 vCPUs (Intel Xeon).", "Our DFT code, RPA@r²SCAN dielectric matrix at one q-point with its ground state (12 atoms, 3 k-points, 1,495 empty bands, 150 eV screening cutoff): 59 s on 16 vCPUs (Intel Xeon).", "Our DFT code, DD-RSH-CAM single point (12 atoms, 20 k-points): 2.0 min on 16 vCPUs (Intel Xeon).", "Our DFT code, DD-RSH-CAM's screened stand-in single point with band energies (12 atoms, 20 k-points, bands at 1 k-point): 3.1 min on 16 vCPUs (Intel Xeon).", "Our DFT code, r²SCAN single point, 2 runs (12 atoms): 9 s (3×3×3 k-mesh) and 28 s (108 k-points) on 4 vCPUs (Intel Xeon).", "Our DFT code, r²SCAN single point with band energies (12 atoms, 3×3×3 k-mesh, bands at 69 k-points): 14 s on 16 vCPUs (Intel Xeon).", "Our DFT code, r²SCAN single point with band energies, 2 runs (12 atoms): 16 s (3×3×3 k-mesh, bands at 10 k-points) and 23 s (4×4×4 k-mesh, bands at 4 k-points) on 4 vCPUs (Intel Xeon).", "Our DFT code, HSE06 single point with band energies (12 atoms, 20 k-points, bands at 1 k-point): 59 s on 16 vCPUs (Intel Xeon).", "Our DFT code, r²SCAN DFPT Γ-point phonons, permittivity and Born charges with their ground state (12 atoms, 3×3×3 k-mesh, further k-points of its own for the field's response): 19 s on 16 vCPUs (AMD EPYC).", "pydefect, finite-size charge corrections, 28 runs: 2 to 4 s each on 4 vCPUs, summing to 63 s.", "Its runs, timed or not, include those on the perfect crystal, and the semilocal search for the defect's structures."]}}